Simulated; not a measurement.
{"formula": "Fe3Rh", "space_group": "P4/mmm", "property": "optical response and colour of a metal", "method": {"name": "r²SCAN", "program": "dft", "known_error": "In our tests on 21 metals, its reflectance near 633 nm missed the measured one by 4 percentage points in the median, but by 19 to 28 in copper, TiN and AuAl₂, and in an earlier test by 38 in VN."}, "notes": ["The spectrum is that of independent particles, without local fields or spin–orbit coupling. The free electrons' damping isn't calculated, but taken as 0.1 eV. The transitions between bands are smeared by 0.1 eV, and their lifetimes, which would smooth peaks and dips, are left out.", "A reflectance is a flat surface's at normal incidence, and the colour is that of its mirror reflection in daylight. They and ε are means over polarisations. The film is free-standing and has that mean ε, and the sunlight is AM1.5G. The sphere is far smaller than the wavelength, and a value for a range is a mean over photon energy. The dip is the lowest clear local minimum from 390 to 750 nm, and its place is only rough.", "These are the figures of the magnetic order that is given, and can change much with that order. The plasma energy and colour can be far off if the moments are false.", "The lowest plasmon is taken as the first energy at which ε₁ rises through zero with an ε₂ under 2, or under 5 if that zero is sharp. The strongest peak of energy loss can lie far higher. Over 8 eV ε₁ often grazes zero, so the plasmon can be many eV wide, and another zero could have counted. Its energy hasn't been tested against measurement.", "The remaining notes are on the crystal's structure and ground state.", "r²SCAN puts the magnetic metals Cr, Fe and Co too low in energy beside many of their compounds, so one that has been made can seem unstable, most of all where that element is among its competing phases.", "r²SCAN can give a metal moments that are too large, or that the real one lacks, and can choose the wrong order."], "caution": "The crystal's structure or ground state is in some doubt; see the notes after the results.", "structure": {"cell": {"a": 4.153, "c": 2.927}, "sites": [["Fe", "1a", 0, 0, 0], ["Fe", "2e", 0, 0.5, 0.5], ["Rh", "1c", 0.5, 0.5, 0]], "relaxed_in": "r²SCAN", "starting_structure": "a guess, made by putting other elements into another crystal's structure, and relaxing or resizing it with learned potentials"}, "values": {"unscreened_plasma_energy_of_free_electrons_eV": 5.36, "least_unscreened_plasma_energy_over_polarisations_eV": 5.3, "polarisation_of_plasmon_and_onset": "none, as they are those of the mean ε", "lowest_plasmon_eV": 8.77, "interband_onset_eV": null, "reflectance_percent": {"450 nm": 53, "550 nm": 59, "633 nm": 58, "650 nm": 58}, "permittivity_at_633_nm": {"ε1": -0.41, "ε2": 27}, "dip_in_reflectance": {"wavelength_nm": 480, "reflectance_percent": 52}, "interband_ε2": {"0.5 eV": 49, "0.75 eV": 51, "1 eV": 34, "1.25 eV": 30, "1.5 eV": 25, "2 eV": 26, "3 eV": 19, "5 eV": 6.9}, "plasmonic_quality_−ε1/ε2_at_633_nm": 0.02, "colour_CIELAB": {"L*": 81, "a*": 0, "b*": 5, "C*": 5}, "sunlight_absorbed_by_an_opaque_piece_percent": 38, "daylight_through_a_10_nm_film_percent": 20, "width_of_hyperbolic_range_eV": 0.0, "absorption_of_a_small_sphere_in_water_um2_per_um3": {"400 to 700 nm": 13, "700 to 1350 nm": 5.0}, "mean_interband_ε2_from_800_to_2500_nm": 38}, "ground_state": {"method": "r²SCAN", "program": "dft", "energy_above_hull_meV_per_atom": 12, "magnetic_order": "ferromagnetic"}, "notes_on_the_results": {"notes": ["The free electrons' plasma energy is 5.36 eV (5.3 across c and 5.5 along c). The mean ε₁ first rises through zero at 1.72 eV, but with an ε₂ of 24 that is too damped to count as a plasmon. The lowest zero that is sharp, or has little loss, is the plasmon at 8.77 eV.", "Up to 8 eV, the mean ε₂ of the transitions between bands has a local peak of 58 at 0.6 eV. It is already over 1 at 0.3 eV, the lowest energy that is looked at, so no onset is given. A clear window, in which it stays under 1 just above the plasmon, is looked for only where the plasmon lies under 5 eV.", "The absorption of a small sphere of it in water has no strong, clear peak between 0.5 and 5 eV, but rises to 77 μm² per μm³ by 5 eV. The sphere's plasmon needs ε₁ near −3.5 and a small ε₂.", "From 1.70 eV to 1.95 eV, ε₁ is negative for one polarisation and positive for another, and that is the widest of several such stretches. But to count as hyperbolic it has to be larger in size than ε₂ in both, and no such range is 0.05 eV wide. Within that stretch it comes nearest at 1.92 eV, where ε is 1.3 + 26i across c and −1.1 + 27i along c.", "The remaining notes are on the crystal's structure and ground state.", "The crystal lies 12 meV per atom above another structure of this formula, one from Alexandria in space group P4/mmm too but with its atoms arranged differently.", "The ground state leaves out spin–orbit coupling, which is strong on Rh, and can change or remove the moments, and with them the order and any gap."]}, "run_times": {"this_property": ["r²SCAN single point with independent-particle optics (4 atoms, 4,096 k-points, 76 bands, k·p interpolation between the k-points, spin-polarised): 3.6 min on 4 vCPUs (AMD EPYC)."]}}